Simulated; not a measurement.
{"formula": "Pd2Pt5Bi", "space_group": "Pbam", "property": "orbital make-up of the electronic states", "method": {"name": "r²SCAN, with Löwdin's projections of the states", "program": "our DFT code", "known_error": "In our tests on 61 crystals, our DFT code and VASP agreed within 0.05 eV on a centre and 1 point on a share nine times in ten, but another choice of orbitals often changes a share by 10 to 60% of itself, and typically moves a centre by 0.1 eV, or by 0.3 for an early metal's d and 0.7 for a metal's p."}, "notes": ["Our DFT code projects the states on free atoms' orbitals, made orthogonal by Löwdin's method, and our own script averages over energy, so counts and shares are approximate.", "A shell's centre is the mean energy of the middle 80% of its filled states, over all its element's atoms, and its marks are the means around their 10% and 90% points. Its count includes its share of the bonds, so a formally empty shell has one too.", "Energies are from the Fermi level, and states are counted down to −12 eV, or −17 for Bi 6s and Bi 6p. A shell may have gaps between its marks, so its centre is a mean and needn't be a level. Weight in a distant band can pull a mark far out, and the centre too.", "Densities of states are of both spins, and are converged to about 5%, except beside narrow peaks and in dips. Those at the Fermi level are averaged over about 0.1 eV, so beside a steep edge they take in its tail.", "The rest of the states lies in shells that aren't named, such as most elements' outer s, or in no orbital, as between the atoms. Most metals' empty p shells aren't projected on, so their neighbours' counts and shares take in part of that weight.", "These states are calculated without spin–orbit coupling, which would split Bi 6p and Pt 5d."], "values": {"filled_shells": {"Pd 4d": {"electrons_per_atom": 9.3, "centre_eV": -2.79, "lower_mark_eV": -5.2, "upper_mark_eV": -0.7}, "Pt 5d": {"electrons_per_atom": 9.0, "centre_eV": -3.0, "lower_mark_eV": -5.4, "upper_mark_eV": -0.6}, "Bi 6s": {"electrons_per_atom": 1.7, "centre_eV": -11.56, "lower_mark_eV": -12.9, "upper_mark_eV": -2.6}, "Bi 6p": {"electrons_per_atom": 2.9, "centre_eV": -5.15, "lower_mark_eV": -7.2, "upper_mark_eV": -1.9}}, "states_at_the_fermi_level_per_eV_per_atom": 0.88, "mean_states_per_eV_per_atom_in_ranges_from_the_fermi_level": {"−1.5 to 0 eV": 1.32, "−0.3 to 0 eV": 1.29, "0 to 0.3 eV": 0.74, "0 to 1.5 eV": 0.47}, "shares_at_the_fermi_level_percent": {"Pt 5d": 66, "Pd 4d": 21, "Bi 6p": 3, "Bi 6s": 2, "the rest": 8}, "states_at_the_fermi_level_per_eV_per_atom_of_its_element": {"Pd 4d": 0.74, "Pt 5d": 0.93, "Bi 6s": 0.15, "Bi 6p": 0.21}}, "structure": {"cell": {"a": 5.675, "b": 11.331, "c": 4.045}, "sites": [["Pd", "4g", 0.2371, 0.377, 0], ["Pt", "2b", 0, 0, 0.5], ["Pt", "4g", 0.2249, 0.1329, 0], ["Pt", "4h", 0.0228, 0.751, 0.5], ["Bi", "2d", 0, 0.5, 0.5]], "relaxed_in": "r²SCAN", "starting_structure": "a calculated one from the Alexandria database"}, "ground_state": {"method": "r²SCAN", "program": "our DFT code", "energy_above_hull_meV_per_atom": 61, "magnetic_order": "none"}, "notes_on_the_results": {"notes": ["Within 1.5 eV of the Fermi level the density of states, per eV and atom and averaged over about 0.1 eV, is highest (1.53) at −0.55 eV. Within 1.5 eV of the Fermi level it is lowest (0.33) at +0.95 eV."]}, "run_times": {"this_property": ["Our DFT code, r²SCAN single point with density of states (16 atoms, 216 k-points, 1,152-point k-mesh for the density of states): 1.8 min on 16 vCPUs (Intel Xeon)."]}}